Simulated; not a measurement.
{"formula": "NdCuGe2", "space_group": "Cmcm", "property": "surface energy and work function", "of": {"face": "(0 0 1)", "termination": "NdCuGe2, with NdCuGe2 at 2.10 Å beneath it as cut"}, "method": {"name": "r²SCAN on a slab", "program": "our DFT code", "known_error": "In our r²SCAN tests, work functions were 0.2 eV too low on average and up to 0.7 (37 faces of 16 crystals), and five elements' mean surface energies within 21% of measurement; compounds' are untested."}, "notes": ["The surface stress is rough: in our test on one face of a metal, it went from 0.8 to 1.9 N/m with the mesh and the thickness.", "The cut breaks 16.3 Nd–Ge (3.19 to 3.26 Å), 10.9 Nd–Cu (3.24 Å), 5.4 Cu–Ge (2.46 Å) and 2.7 Ge–Ge (2.49 Å) bonds per nm², for the two new faces together.", "The slab is bare and stoichiometric. A learned potential (PET-OMat) chose its cut and starting positions, from which r²SCAN relaxed it. A reconstruction may have been missed, and no other thickness was tried.", "The remaining notes are on the crystal's structure and ground state.", "Nd is calculated as trivalent, with its 4f electrons held in the core, so their moment and levels are left out. Its PAW file is pslibrary's, regenerated with an added f projector that was set by agreement with VASP."], "structure": {"cell": {"a": 4.266, "b": 17.233, "c": 4.193}, "sites": [["Nd", "4c", 0, 0.1042, 0.25], ["Cu", "4c", 0, 0.324, 0.25], ["Ge", "4c", 0, 0.4609, 0.25], ["Ge", "4c", 0, 0.7509, 0.25]], "relaxed_in": "r²SCAN", "starting_structure": "a calculated one from the Materials Project", "slab": {"atoms": 24, "thickness_A": 12.6, "surface_cell": {"a": 4.27, "b": 8.88, "gamma": 76.1}}}, "values": {"surface_energy_J_per_m2": 0.94, "work_function_eV": 3.86, "tensile_surface_stress_averaged_over_directions_N_per_m": 1.6, "outer_atoms_move_out_from_slab_middle_A": {"Nd": -0.16, "Cu": -0.1, "Ge": 0.03}}, "ground_state": {"method": "r²SCAN", "program": "our DFT code", "energy_above_hull_meV_per_atom": 7, "magnetic_order_without_4f_moments": "none"}, "run_times": {"this_property": ["The learned potential PET-OMat, first guess at the structure, which DFT may not use (8 atoms): 8 s on 4 vCPUs (AMD EPYC).", "The learned potential PET-OMat, screening and relaxations of candidate slabs, 3 runs (at most 112 atoms): from 23 s (1 face) to 2.5 min (13 faces) on 16 vCPUs (AMD EPYC), summing to 3.6 min.", "Our DFT code, r²SCAN relaxation in a fixed cell, 3 runs (cell with vacuum): from 24 s (16 atoms, 81 k-points, 5 steps) to 75 s (32 atoms, 28 k-points, 6 steps) on 16 vCPUs (AMD EPYC), summing to 2.5 min.", "Our DFT code, r²SCAN single point, 6 runs: from 21 s (8 atoms, 1,352 k-points) to 88 s (32 atoms, 60 k-points, cell with vacuum) on 16 vCPUs (AMD EPYC), summing to 4.5 min.", "Together these used 2.8 vCPU-hours.", "These runs were for 3 cuts of its faces together."]}}